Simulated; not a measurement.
{"formula": "YW2Si2", "space_group": "I4/mmm", "property": "relaxed structure and formation energy", "method": {"name": "r²SCAN", "program": "dft", "known_error": "On alloys and other crystals with few anions or none in our tests, it missed measured formation enthalpies by 0.05 eV per atom and volumes by 1.5% on average. Its competing phases and elements may have used any of our builds. Put on one zero, their energies agreed within 0.13 meV per atom in nine of ten, but about one magnetic run in fifty ended in another state."}, "notes": ["A learned potential took the relaxation's first steps, and DFT finished it. No distortion of lower symmetry was looked for, except any that an order of spins or orbitals brings, so the crystal may be unstable against one.", "The values with spin–orbit coupling rest on a further run, with no atom moved. All the others leave it out.", "The hull is built from a list of measured and predicted phases of these elements, in the same method. Most of those were relaxed by a learned potential and then loosely by DFT, which in a few left the potential's cell as it was.", "In our tests the cohesive energies of 22 transition metals missed by 0.4 eV per atom on average, and a compound carries its elements' errors in proportion.", "The states at the Fermi level are averaged over about 0.1 eV.", "The formation energy is relative to hcp Y (ferromagnetic in r²SCAN, unlike the real metal; the moments lower that metal by about 40 meV per Y atom), bcc W and diamond Si.", "Our list of phases has no other structure of this formula, so none was compared."], "values": {"formation_energy_eV_per_atom": -0.397, "energy_above_hull_meV_per_atom": 89, "cohesive_energy_eV_per_atom": 6.28, "band_gap_eV": 0.0, "states_at_fermi_level_per_eV_per_atom": 0.67, "unenhanced_sommerfeld_coefficient_mJ_per_K2_per_mol_of_atoms": 1.58, "density_g_per_cm3": 9.72, "volume_Å3_per_atom": 17.52, "magnetic_order": "none", "formation_energy_with_spin_orbit_eV_per_atom": -0.394, "band_gap_with_spin_orbit_eV": 0.0, "states_at_fermi_level_with_spin_orbit_per_eV_per_atom": 0.66, "dimensions_of_bonding": 3, "is_polar": false, "nearest_neighbours_Å": {"Si–Si": 2.39, "W–Si": 2.54, "Y–Si": 3.04}, "neighbours": {"Y": "8 Si at 3.04 Å and 8 W at 3.42 Å", "W": "4 Si at 2.54 Å, 4 W at 2.80 Å and 4 Y at 3.42 Å", "Si": "1 Si at 2.39 Å, 4 W at 2.54 Å and 4 Y at 3.04 Å"}, "shortest_distances_of_other_pairs_Å": {"Y–Y": 3.96}, "lowest_mixture_of_other_formulas": [{"formula": "Y2W3Si4", "space_group": "P2_1/c", "share_of_atoms": 0.9, "formation_energy_eV_per_atom": -0.54, "structure_is_by_analogy": true}, {"formula": "W", "share_of_atoms": 0.1}], "energy_above_that_mixture_meV_per_atom": 89}, "structure": {"cell": {"a": 3.959, "c": 11.177}, "sites": [["Y", "2a", 0, 0, 0], ["W", "4d", 0, 0.5, 0.25], ["Si", "4e", 0, 0, 0.3929]], "relaxed_in": "r²SCAN", "before_relaxation": {"source": "a calculated one from the Open Quantum Materials Database", "space_group": "I4/mmm", "cell": {"a": 3.978, "c": 11.192}, "sites": [["Y", "2a", 0, 0, 0], ["W", "4d", 0, 0.5, 0.25], ["Si", "4e", 0, 0, 0.3929]]}}, "notes_on_the_results": {"notes": ["No lower state came from starting with parallel or opposed spins."]}, "run_times": {"relaxation_and_ground_state": ["The learned potential PET-MAD, first guess at the structure, which DFT may not use (5 atoms): 9 s on 4 vCPUs (AMD EPYC).", "r²SCAN single point, 12 runs: from 5 s (5 atoms, 392 k-points, light settings) to 15 s (10 atoms, 200 k-points, spin-polarised, light settings) on 4 vCPUs, summing to 1.9 min.", "r²SCAN relaxation, 2 runs (5 atoms): 11 s (972 k-points, 4 steps) and 12 s (512 k-points, 6 steps) on 4 vCPUs.", "r²SCAN single point with band energies (5 atoms, 512 k-points, bands at 210 k-points): 10 s on 4 vCPUs (AMD EPYC).", "r²SCAN single point with density of states (5 atoms, 243 k-points, 1,944-point k-mesh for the density of states): 8 s on 4 vCPUs (AMD EPYC).", "r²SCAN+SOC single point with density of states (5 atoms, 243 k-points, 1,944-point k-mesh for the density of states): 15 s on 16 vCPUs (Intel Xeon).", "Together these used 15 vCPU-minutes."]}}